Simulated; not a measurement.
{"formula": "La2Ag2In3", "space_group": "C2/m", "property": "relaxed structure and formation energy", "method": {"name": "r²SCAN", "program": "dft", "known_error": "On alloys and other crystals with few anions or none in our tests, it missed measured formation enthalpies by 0.05 eV per atom and volumes by 1.5% on average. Its competing phases and elements may have used any of our builds. Put on one zero, their energies agreed within 0.13 meV per atom in nine of ten, but about one magnetic run in fifty ended in another state."}, "notes": ["A learned potential took the relaxation's first steps, and DFT finished it. No distortion of lower symmetry was looked for, except any that an order of spins or orbitals brings, so the crystal may be unstable against one.", "The hull is built from a list of measured and predicted phases of these elements, in the same method. Most of those were relaxed by a learned potential and then loosely by DFT, which in a few left the potential's cell as it was.", "In our tests the cohesive energies of 22 transition metals missed by 0.4 eV per atom on average, and a compound carries its elements' errors in proportion.", "The states at the Fermi level are averaged over about 0.1 eV.", "A label such as In1 counts that element's sites, in the structure's order.", "The formation energy is relative to double hcp La, fcc Ag and tetragonal In.", "Our list of phases has no other structure of this formula, so none was compared."], "structure": {"cell": {"a": 11.242, "b": 4.755, "c": 7.305, "beta": 112.85}, "sites": [["La", "4i", 0.3469, 0, 0.2185], ["Ag", "4i", 0.3547, 0, 0.761], ["In", "2a", 0, 0, 0], ["In", "4i", 0.1066, 0, 0.4364]], "relaxed_in": "r²SCAN", "before_relaxation": {"source": "a calculated one from the Alexandria database", "space_group": "C2/m", "cell": {"a": 11.22, "b": 4.775, "c": 7.368, "beta": 112.48}, "sites": [["La", "4i", 0.3477, 0, 0.2193], ["Ag", "4i", 0.3544, 0, 0.767], ["In", "2a", 0, 0, 0], ["In", "4i", 0.1085, 0, 0.4382]]}}, "values": {"formation_energy_eV_per_atom": -0.466, "energy_above_hull_meV_per_atom": 75, "cohesive_energy_eV_per_atom": 3.44, "band_gap_eV": 0.0, "states_at_fermi_level_per_eV_per_atom": 0.61, "unenhanced_sommerfeld_coefficient_mJ_per_K2_per_mol_of_atoms": 1.45, "density_g_per_cm3": 7.73, "volume_Å3_per_atom": 25.7, "magnetic_order": "none", "dimensions_of_bonding": 3, "is_polar": false, "nearest_neighbours_Å": {"Ag–In": 2.87, "In–In": 2.89, "La–Ag": 3.3}, "neighbours": {"La": "4 Ag (1 at 3.30, 2 at 3.33 and 1 at 3.38 Å), 8 In at 3.36 to 3.65 Å and 2 La at 3.90 Å", "Ag": "5 In (1 at 2.87, 2 at 2.90 and 2 at 3.03 Å) and 4 La (1 at 3.30, 2 at 3.33 and 1 at 3.38 Å)", "In1": "2 In at 2.94 Å, 4 Ag at 3.03 Å and 6 La (2 at 3.60 and 4 at 3.65 Å)", "In2": "3 Ag (1 at 2.87 and 2 at 2.90 Å), 2 In at 2.89 and 2.94 Å and 5 La (2 at 3.36, 2 at 3.62 and 1 at 3.63 Å)"}, "shortest_distances_of_other_pairs_Å": {"Ag–Ag": 3.74}, "lowest_mixture_of_other_formulas": [{"formula": "La2AgIn3", "space_group": "P3m1", "share_of_atoms": 0.686, "formation_energy_eV_per_atom": -0.631, "structure_is_from": "our own calculations"}, {"formula": "LaAg4In", "space_group": "F-43m", "share_of_atoms": 0.214, "formation_energy_eV_per_atom": -0.29, "structure_is_from": "Alexandria"}, {"formula": "La3Ag4In7", "space_group": "C2/m", "share_of_atoms": 0.1, "formation_energy_eV_per_atom": -0.469, "structure_is_from": "Alexandria"}], "energy_above_that_mixture_meV_per_atom": 75}, "notes_on_the_results": {"notes": ["No lower state came from starting with parallel or opposed spins."]}, "run_times": {"relaxation_and_ground_state": ["The learned potential PET-MAD, first guess at the structure, which DFT may not use (7 atoms): 11 s on 4 vCPUs (Intel Xeon).", "r²SCAN single point, 8 runs (7 atoms): from 7 s (200 k-points, light settings) to 24 s (200 k-points, spin-polarised, light settings) on 4 vCPUs, summing to 1.7 min.", "r²SCAN single point, 5 runs: from 9 s (7 atoms, 525 k-points) to 55 s (14 atoms, 120 k-points, spin-polarised, light settings) on 16 vCPUs, summing to 2.0 min.", "r²SCAN relaxation (7 atoms, 240 k-points, 6 steps): 10 s on 16 vCPUs (AMD EPYC).", "r²SCAN single point with band energies (7 atoms, 288 k-points, bands at 346 k-points): 8 s on 16 vCPUs (AMD EPYC).", "Together these used 45 vCPU-minutes."]}}